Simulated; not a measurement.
{"formula": "La5Ge3", "space_group": "P6_3/mcm", "property": "phonon-limited electrical resistivity", "method": {"name": "An attempt at harmonic phonons and their coupling to the electrons by linear response in r²SCAN, without spin–orbit coupling", "program": "dft", "known_error": "In our tests, several metals that have been made had an imaginary phonon in PBEsol, and of the 48 that didn't, three had one in r²SCAN."}, "notes": ["The run wasn't on the structure given, but on the one to which it relaxes again in r²SCAN without moments."], "caution": "The crystal's structure or ground state is in some doubt; see the notes after the results.", "structure": {"cell": {"a": 9.028, "c": 6.955}, "sites": [["La", "4d", "1/3", "2/3", 0], ["La", "6g", 0.2502, 0, 0.25], ["Ge", "6g", 0.6091, 0, 0.25]], "relaxed_in": "r²SCAN", "starting_structure": "a calculated one from the Materials Project"}, "values": {"resistivity_300K_microohm_cm": null}, "ground_state": {"method": "r²SCAN", "program": "dft", "energy_above_hull_meV_per_atom": 45, "magnetic_order": "ferromagnetic", "kind_of_order_is_decided_in_this_method": false}, "notes_on_the_results": {"notes": ["No value is given. The ground state has moments, which a run in PBEsol didn't keep, and this calculation is of the crystal without them.", "In r²SCAN it has an imaginary harmonic phonon, of 4.4i meV at Γ. The crystal may distort, or be held by its atoms' own motion, or the functional may be wrong. A mode this small can also come from too few k-points. Over the two modes of that frequency, La has 70% of the atoms' mean square displacement and Ge 30%. That displacement is 58% along c and 42% in the plane of a and b. Of the mean square motion between La and its nearest neighbours (Ge and La), 2% is along the bonds and the rest across them.", "The remaining notes are on the crystal's structure and ground state.", "The magnetic order is undecided, since a rougher run with opposed spins, which are slight within the atomic spheres, ended near or below parallel spins and wasn't followed up. DFT often gives a metal weak moments that the real one lacks, so this one's may not be real."]}, "run_times": {"this_property": ["r²SCAN single point (16 atoms, 36 k-points): 17 s on 4 vCPUs (AMD EPYC).", "r²SCAN single point (16 atoms, 252 k-points): 15 s on 16 vCPUs (AMD EPYC).", "r²SCAN relaxation (16 atoms, 96 k-points, 5 steps): 17 s on 16 vCPUs (AMD EPYC).", "r²SCAN DFPT electron–phonon coupling with its ground state, Boltzmann resistivity and Eliashberg equations, stopped early after an imaginary phonon (16 atoms, 4×4×4 k-mesh, 2×2×2 q-mesh): 4.5 min on 60 vCPUs (Intel Xeon).", "Together these used 4.6 vCPU-hours."]}}